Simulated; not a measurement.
{"formula": "ScAlTeO6", "space_group": "P-31c", "property": "point defect", "of": {"defect": "Mg on Al's site"}, "method": {"name": "r²SCAN supercell at one k-point, searched from several starting structures in PBEsol, corrected for its size, and set against HSE06's band edges", "program": "VASP 6.6.1, with our DFT code for the band edges and the permittivity, and pydefect 0.10.1 for the correction", "known_error": "Twenty-four acceptors' levels were 0.26 eV from measured ones on average, and mostly too deep, and localised holes were up to 0.8 eV too deep; formation energies were 0.5 eV off for Schottky and Frenkel pairs, nearly all in halides, and a like calculation of neutral oxygen vacancies was 0.8 eV off."}, "notes": ["Charges from +1 to −1 were calculated, in a supercell of 72 atoms whose images lie 9.9 Å apart. There, at one mean-value k-point, away from Γ, VASP relaxed nine defect structures with PBEsol, and then, with r²SCAN, the best at each charge that the defect held. A relaxation stops, often at its first step in the second functional, once it is predicted to gain under 4 meV more in the first or 8 meV in the second, and that gain is counted. One that runs out of steps may have up to 50 meV left. The size correction (after Kumagai and Oba) uses a static permittivity of 13.3 to 13.4 by axis.", "The remaining notes are on the crystal's structure and ground state.", "The gap in r²SCAN is typically 20 to 30% too narrow, by our tests."], "caution": "Some of these results are doubtful; see the notes after them.", "values": {"host_band_gap_eV": 5.29, "stable_charges": [0, -1], "further_charges_may_be_stable": true, "transition_levels": [{"charges": "0/-1", "above_valence_band_eV": 1.21, "below_conduction_band_eV": 4.09, "kind": "hole localised at the defect"}], "formation_energy_with_fermi_level_at_valence_band_top_eV": {"0": 1.98, "-1": 3.19}, "formation_energy_with_fermi_level_in_mid_gap_eV": 0.54, "growth_for_these_energies": {"favours_the_defect": "most", "chemical_potentials_from_elements_at_0_K_eV": {"Mg": -5.21, "Al": -6.84}, "in_equilibrium_with": ["the phases into which the crystal would decompose, in its place", "O₂ gas at 1000 K and 1 bar", "solid Al₂TeO₆ (structure by analogy)", "solid Mg₃TeO₆ from the Materials Project", "solid Mg₂Te₃O₈ from the Materials Project"]}, "unpaired_electrons": {"0": 1, "-1": 0}, "capture_of_a_carrier": {"charge_before": 0, "captures": "electron", "zero_phonon_line_eV": 4.09, "relaxation_energy_eV": 1.23, "mean_phonon_energy_meV": 58, "huang_rhys_factor": 21.3, "classical_barrier_to_nonradiative_capture_eV": 1.66, "emission_peak_if_radiative_eV": 2.86, "emission_width_at_300_K_eV": 0.7}}, "structure": {"cell": {"a": 4.957, "c": 9.149}, "sites": [["Sc", "2b", 0, 0, 0], ["Al", "2c", "1/3", "2/3", 0.25], ["Te", "2d", "2/3", "1/3", 0.25], ["O", "12i", 0.0026, 0.355, 0.1361]], "relaxed_in": "r²SCAN", "starting_structure": "a calculated one from the Alexandria database"}, "ground_state": {"method": "r²SCAN", "program": "our DFT code", "energy_above_hull_meV_per_atom": 24, "magnetic_order": "none"}, "notes_on_the_results": {"notes": ["Aligned by the mean electrostatic potential, HSE06's valence-band top lies 0.84 eV below r²SCAN's, and its conduction-band bottom 0.46 eV above r²SCAN's, whose gap is 3.99 eV with the supercell's settings. These values leave out spin–orbit coupling, which hardly changes the ground state's gap. Unless it is said below, a deep level stays put while those edges move, so its depth changes by that edge's shift.", "At the level (0/−1) the hole is localised on a single O (one with 1 Mg, 1 Sc and 1 Te neighbours). Its energy is taken from the orbital that it empties, in the distorted cell with that orbital filled, since r²SCAN would spread it out, and moves with the valence-band top from r²SCAN to HSE06. It isn't known whether the defect can turn positive, since no starting structure put a second hole into the first one's distortion.", "At a charge of −1, it has 6 O at 2.02 Å, where Al had 6 O at 1.90 Å. At a charge of 0 the defect has the localised hole. 74% of its orbital is on one O, with 10% on another O nearby. The first O's bond to Te, of 1.89 Å, lengthens by 0.09 Å, its bond to Mg, of 2.01 Å, lengthens by 0.05 Å, and its bond to Sc, of 2.08 Å, lengthens by 0.20 Å.", "These energies put the crystal 24 meV per atom above its competing phases of other formulas, which is within the functional's error, so it is taken as level with them, which narrows the chemical potentials' range or fixes them.", "At a charge of 0 the defect can capture an electron from the conduction-band bottom, which frees 4.09 eV. The atoms then move, by 2.5 amu^½ Å in mass-weighted distance, and give 1.23 eV to phonons, so the emission peaks at 2.86 eV. Of that relaxation, 0.39 eV is the correction for the cell's size, mostly for the ions' polarisation beyond it. The motion and its forces are only those within the cell. By the forces that set off that motion, the phonons' mean energy is 58 meV, and so the Huang–Rhys factor is 21. That makes the band 0.63 eV wide at half its height in the cold, and 0.70 eV at 300 K. The two states' parabolas cross 1.7 eV up, which is the classical barrier to capture without light. Any error in HSE06's gap passes into these energies. Stiff modes rule the phonons' mean energy, so the Huang–Rhys factor is a lower bound. The electron is taken from its band's edge, though by this method it first traps itself in this crystal, by 0.85 eV, which would lower the zero-phonon line by as much. In our tests in GaN, this method's emission peaks were 0.15 to 0.9 eV too low.", "By this method a hole also traps itself in the perfect crystal, by 0.75 eV, so no more than the rest of its depth binds it to the defect.", "With the Fermi level at the valence-band top, the formation energy is 3.63 eV at a charge of +1. By these runs that charge is never stable, and in a larger cell the defect may not keep it.", "O₂ is taken as no richer than at 1000 K and 1 bar, and all else is at 0 K. With the Fermi level less than 2.11 eV below the conduction-band bottom its energy is below zero, so it would form until it had pushed the Fermi level back.", "Only the nearest neighbours are listed, so longer bonds may be left out. HSE06 often makes so wide a gap too narrow, by a few tenths of an eV or, in the widest, by over 2 eV, so levels may lie further from one edge or both than is given, and one just inside the true gap may be missed. The edges' error also passes into the formation energies of charged states, and of those with a shallow or localised carrier."]}, "run_times": {"this_property": ["Our DFT code, r²SCAN single point (18 atoms, 75 k-points): 7 s on 4 vCPUs (AMD EPYC).", "Our DFT code, HSE06 single point with band energies (18 atoms, 32 k-points, bands at 3 k-points): 35 s on 16 vCPUs (AMD EPYC).", "Our DFT code, r²SCAN single point with band energies (18 atoms, 144 k-points, bands at 4 k-points): 12 s on 4 vCPUs (AMD EPYC).", "Our DFT code, r²SCAN DFPT Γ-point phonons, permittivity and Born charges with their ground state (18 atoms, 75 k-points, further k-points of its own for the field's response): 35 s on 16 vCPUs (AMD EPYC).", "pydefect, finite-size charge corrections, 12 runs: 2 to 3 s each on 4 vCPUs (AMD EPYC), summing to 26 s.", "Its runs, timed or not, include those on the perfect crystal, and any on an element, but not those behind its hull of competing phases."]}}